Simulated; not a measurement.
{"formula": "Cr2SiO4", "space_group": "Fddd", "property": "the elastic constants, and the bulk, shear and Young's moduli", "method": {"name": "small strains, starting from the crystal as relaxed in r²SCAN+D4", "program": "our DFT code", "run_in": "r²SCAN+D4", "as_run": ["Our DFT code strained the relaxed crystal, in r²SCAN+D4."], "by_quantity": ["bulk modulus: r²SCAN+D4, Hill's mean"], "in_general": "The cell is strained slightly along each independent direction, its atoms are relaxed, and the elastic constants are read from the stresses, in the ground state's own method and magnetic order. The moduli are Hill's means for a dense polycrystal at 0 K. They say how a perfect crystal gives at first, and nothing of when it yields or breaks. Our DFT code, VASP or ABINIT gives the forces and stresses, and our own scripts fit the constants to them. Outside our DFT code they also relax the atoms, and they correct VASP's stress for its cutoff."}, "notes": ["Our DFT code strained the relaxed crystal, in r²SCAN+D4."], "caution": "Some of these results are doubtful; see the notes after them.", "structure": {"origin_choice": 2, "cell": {"a": 5.676, "b": 9.532, "c": 11.095}, "sites": [["Cr", "16f", 0.125, 0.4881, 0.125], ["Si", "8a", 0.125, 0.125, 0.125], ["O", "32h", 0.0438, 0.2689, 0.4509]], "relaxed_in": "r²SCAN+D4", "starting_structure": "a measured one from the Crystallography Open Database"}, "values": {"bulk_modulus_in_GPa": 126, "shear_modulus_in_GPa": 71, "Young's_modulus_in_GPa": 180}, "notes_on_the_results": {"notes": ["Elastic constants in GPa (atoms relaxed under strains of about 1%, x along a and y in the plane of a and b): C₁₁ = 321, C₁₂ = 55.0, C₁₃ = 152, C₂₂ = 114, C₂₃ = 51.5, C₃₃ = 415, C₄₄ = 39.1, C₅₅ = 96.8, C₆₆ = 61.9.", "A polycrystal, by Hill's mean: bulk modulus 126 GPa, shear modulus 71.3 GPa, Young's modulus 180 GPa, Poisson's ratio 0.26. The crystal is so anisotropic that the mean is only a rough guide, since Reuss's and Voigt's bounds put the bulk modulus between 100 and 152 GPa.", "A scan of these strained cells with the program dftd4 found no sharp step in D4."]}, "run_times": {"this_calculation": ["Our DFT code, r²SCAN+D4 relaxation in a fixed cell for the elastic constants, 7 runs (14 atoms, 135 k-points, spin-polarised): from 16 s (1 step) to 36 s (5 steps) on 16 vCPUs, summing to 3.4 min.", "dftd4, D4 dispersion coefficients under strain (14 atoms): 1 s on 4 vCPUs (Intel Xeon).", "Together these used 54 vCPU-minutes."]}}